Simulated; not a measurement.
{"material": "Zn(0001) on BP(110) (zinc blende structure)", "family": "metal films on covalent crystals", "design": {"metal": "Zn(0001)", "substrate": "BP(110)"}, "interface": "Zn(0001) on BP(110) (zinc blende structure)", "metal_structure": "hcp", "model": "A clean film on a clean face, at 0 K. It is strained to a common cell with at least six of its atoms to a layer, and never to a smaller one or a multiple of that, even where the two lattices match, so it usually meets the face at many different sites. The work of adhesion is the work to part them, or twice the metal's surface energy if that is less. The contact angle follows from it by the Young–Dupré equation.", "method": "r²SCAN+rVV10 with PAW at 450 eV, in the DFT code. The learned potential PET-MAD searched for the face's reconstruction and the film's placing, and DFT relaxed the lowest that it found, with the ceramic's lower half held and the film's outer layers rigid. There is no dipole correction. Each material's crystal and surface energy, and an insulator's band edges, were calculated once beforehand, and aren't among this design's timed runs.", "check_against_measurements": {"summary": "This method failed its check. The work of adhesion was compared with published wetting, mostly read at second hand. Nearly all is of liquid drops, whose works were divided by 0.78, the median ratio of the liquids' measured tensions to the calculated surface energies. On 27 pairs, changes were 0.65 J/m² off, where 0.45 was allowed and predicting none gives 0.61, and the values were 0.7 J/m² too high on average, perhaps because the measured faces were oxidised. Changes of metal on one crystal were 0.44 off, against 0.70, and changes of crystal 0.92, against 0.36. The angle was not scored, and the height and the barrier are unchecked. Only six of the listed crystals were compared, and no film of Sb, Bi or a compound.", "properties": {}}, "work_of_adhesion_J_per_m2": 0.95, "work_to_part_J_per_m2": 0.95, "work_to_part_before_sides_relax_J_per_m2": 2.41, "work_to_part_by_PET_MAD_J_per_m2": 0.78, "given_back_as_sides_relax_J_per_m2": {"film": 0.78, "ceramic": 0.68}, "contact_angle_degrees": 50, "metal_surface_energy_J_per_m2": 0.58, "ceramic_surface_energy_mean_of_both_faces_J_per_m2": 2.31, "first_layer_above_highest_ceramic_atom_angstrom": 2.28, "first_layer_to_nearest_ceramic_atom": {"Zn–B": {"least_angstrom": 2.39, "mean_angstrom": 2.9, "film_atoms": 10, "film_atoms_near_the_least": 5, "near_means_within_angstrom": 0.35}, "Zn–P": {"least_angstrom": 2.35, "mean_angstrom": 2.79, "film_atoms": 10, "film_atoms_near_the_least": 4, "near_means_within_angstrom": 0.35}}, "in_the_top_angstrom_of_a_cell_of_the_bare_face": "1 P and 1 B", "area_angstrom2": 58.0, "film_principal_strains": [-0.0008, -0.021], "angle_as_laid_between_film_shortest_in_plane_bond_and_face_shortest_repeat_degrees": 0.0, "k_mesh": [6, 2, 1], "electron_barrier_with_HSE06_edges_eV": 1.15, "ceramic_HSE06_gap_on_its_mesh_eV": 1.99, "barrier_range_over_the_middle_atoms_eV": 0.19, "barrier_definition": "The bulk's HSE06 conduction edge, lined up on the electrostatic potential at the slab's middle atoms, less the slab's r²SCAN+rVV10 Fermi level. The range is the span of those atoms' line-ups. That span is between single sites of a thin, relaxed slab, and isn't the mean's error. In 173 test designs the innermost atoms alone moved the mean by at most about 0.25 eV.", "bulk_HSE06_and_r2SCAN_edges_seconds_on_16_CPUs": 7, "structure_relaxed_by_PET_MAD": {"cell_angstrom": [[0.0, 4.53, 0.0], [-12.813, 0.0, 0.0], [0.0, 0.0, 29.286]], "elements": ["B", "B", "B", "B", "P", "P", "P", "P", "B", "B", "B", "B", "P", "P", "P", "P", "B", "B", "B", "B", "P", "P", "P", "P", "B", "B", "B", "B", "P", "P", "P", "P", "B", "B", "B", "B", "P", "P", "P", "P", "B", "B", "B", "B", "P", "P", "P", "P", "Zn", "Zn", "Zn", "Zn", "Zn", "Zn", "Zn", "Zn", "Zn", "Zn", "Zn", "Zn", "Zn", "Zn", "Zn", "Zn", "Zn", "Zn", "Zn", "Zn", "Zn", "Zn", "Zn", "Zn", "Zn", "Zn", "Zn", "Zn", "Zn", "Zn", "Zn", "Zn", "Zn", "Zn", "Zn", "Zn", "Zn", "Zn", "Zn", "Zn"], "positions_angstrom": [[-8.008, 2.015, 5.973], [-4.804, 2.015, 5.973], [-1.601, 2.015, 5.973], [-11.211, 2.015, 5.973], [-9.609, 1.071, 5.5], [-6.406, 1.071, 5.5], [-3.203, 1.071, 5.5], [-12.812, 1.071, 5.5], [-9.61, 4.529, 7.23], [-6.406, 4.529, 7.23], [-3.203, 4.529, 7.23], [0.0, 4.529, 7.23], [-8.008, 3.426, 7.231], [-4.805, 3.426, 7.231], [-1.601, 3.426, 7.231], [-11.211, 3.426, 7.231], [-8.008, 2.265, 8.842], [-4.805, 2.265, 8.842], [-1.602, 2.265, 8.842], [-11.211, 2.265, 8.842], [-9.61, 1.132, 8.842], [-6.406, 1.132, 8.842], [-3.203, 1.132, 8.842], [0.0, 1.132, 8.842], [-9.612, 0.002, 10.449], [-6.407, 0.005, 10.447], [-3.201, 0.001, 10.446], [-0.0, -0.011, 10.44], [-8.01, 3.402, 10.451], [-4.805, 3.402, 10.449], [-1.603, 3.391, 10.449], [-11.211, 3.391, 10.45], [-8.011, 2.25, 12.036], [-4.802, 2.249, 12.032], [-1.61, 2.247, 12.048], [-11.205, 2.247, 12.049], [-9.605, 1.141, 12.074], [-6.407, 1.154, 12.067], [-3.209, 1.141, 12.07], [-0.001, 1.135, 12.076], [-9.6, 4.491, 13.57], [-6.406, 4.481, 13.541], [-3.218, 4.484, 13.558], [-12.817, 4.305, 13.413], [-7.996, 3.414, 13.646], [-4.819, 3.409, 13.64], [-1.643, 3.377, 13.695], [-11.175, 3.379, 13.692], [-14.138, 4.589, 16.908], [-12.832, 6.845, 17.026], [-16.444, 4.759, 15.746], [-14.973, 6.781, 15.731], [-19.212, 4.83, 15.76], [-17.803, 6.931, 15.806], [-22.028, 4.768, 15.75], [-20.644, 6.928, 15.795], [-24.328, 4.588, 16.929], [-23.505, 6.786, 15.727], [-15.556, 5.486, 19.094], [-14.208, 7.703, 19.165], [-17.977, 5.511, 18.421], [-16.529, 7.767, 17.979], [-20.531, 5.506, 18.172], [-19.222, 7.779, 18.028], [-22.876, 5.492, 19.105], [-21.956, 7.765, 17.973], [-12.819, 5.434, 19.178], [-24.252, 7.703, 19.176], [-14.097, 4.655, 21.415], [-12.816, 6.92, 21.415], [-16.66, 4.655, 21.415], [-15.379, 6.92, 21.415], [-19.222, 4.655, 21.415], [-17.941, 6.92, 21.415], [-21.785, 4.655, 21.415], [-20.504, 6.92, 21.415], [-24.348, 4.655, 21.415], [-23.066, 6.92, 21.415], [-15.378, 5.41, 23.786], [-14.097, 7.675, 23.786], [-17.941, 5.41, 23.786], [-16.66, 7.675, 23.786], [-20.504, 5.41, 23.786], [-19.222, 7.675, 23.786], [-23.066, 5.41, 23.786], [-21.785, 7.675, 23.786], [-12.816, 5.41, 23.786], [-24.348, 7.675, 23.786]]}, "structure_relaxed_by_DFT": {"cell_angstrom": [[0.0, 4.53, 0.0], [-12.813, 0.0, 0.0], [0.0, 0.0, 29.286]], "elements": ["B", "B", "B", "B", "P", "P", "P", "P", "B", "B", "B", "B", "P", "P", "P", "P", "B", "B", "B", "B", "P", "P", "P", "P", "B", "B", "B", "B", "P", "P", "P", "P", "B", "B", "B", "B", "P", "P", "P", "P", "B", "B", "B", "B", "P", "P", "P", "P", "Zn", "Zn", "Zn", "Zn", "Zn", "Zn", "Zn", "Zn", "Zn", "Zn", "Zn", "Zn", "Zn", "Zn", "Zn", "Zn", "Zn", "Zn", "Zn", "Zn", "Zn", "Zn", "Zn", "Zn", "Zn", "Zn", "Zn", "Zn", "Zn", "Zn", "Zn", "Zn", "Zn", "Zn", "Zn", "Zn", "Zn", "Zn", "Zn", "Zn"], "positions_angstrom": [[-8.008, 2.015, 5.973], [-4.804, 2.015, 5.973], [-1.601, 2.015, 5.973], [-11.211, 2.015, 5.973], [-9.609, 1.071, 5.5], [-6.406, 1.071, 5.5], [-3.203, 1.071, 5.5], [-12.812, 1.071, 5.5], [-9.61, 4.529, 7.23], [-6.406, 4.529, 7.23], [-3.203, 4.529, 7.23], [0.0, 4.529, 7.23], [-8.008, 3.426, 7.231], [-4.805, 3.426, 7.231], [-1.601, 3.426, 7.231], [-11.211, 3.426, 7.231], [-8.008, 2.265, 8.842], [-4.805, 2.265, 8.842], [-1.602, 2.265, 8.842], [-11.211, 2.265, 8.842], [-9.61, 1.132, 8.842], [-6.406, 1.132, 8.842], [-3.203, 1.132, 8.842], [0.0, 1.132, 8.842], [-9.61, 0.0, 10.447], [-6.408, 0.018, 10.462], [-3.205, -0.0, 10.446], [-0.001, -0.01, 10.444], [-8.009, 3.41, 10.447], [-4.806, 3.41, 10.447], [-1.601, 3.396, 10.437], [-11.215, 3.395, 10.438], [-8.023, 2.281, 12.04], [-4.794, 2.281, 12.04], [-1.602, 2.236, 12.007], [-11.215, 2.237, 12.01], [-9.61, 1.14, 12.06], [-6.408, 1.182, 12.086], [-3.208, 1.14, 12.057], [-0.002, 1.111, 12.084], [-9.636, 4.532, 13.636], [-6.41, 4.508, 13.583], [-3.183, 4.533, 13.632], [-12.816, 4.346, 13.553], [-8.017, 3.444, 13.65], [-4.802, 3.446, 13.651], [-1.645, 3.351, 13.633], [-11.174, 3.35, 13.636], [-14.132, 3.907, 16.487], [-12.827, 6.17, 16.524], [-16.622, 4.546, 16.132], [-14.999, 6.12, 15.154], [-19.232, 4.63, 15.969], [-17.857, 6.732, 15.635], [-21.84, 4.548, 16.111], [-20.595, 6.733, 15.636], [-24.332, 3.914, 16.502], [-23.451, 6.147, 15.179], [-15.434, 4.885, 18.714], [-14.138, 7.117, 18.81], [-17.966, 4.955, 18.64], [-16.562, 7.141, 17.918], [-20.498, 4.965, 18.662], [-19.236, 7.227, 17.914], [-23.028, 4.896, 18.716], [-21.909, 7.147, 17.897], [-12.827, 4.865, 18.808], [-24.33, 7.123, 18.814], [-14.114, 4.156, 21.079], [-12.832, 6.421, 21.079], [-16.676, 4.156, 21.079], [-15.395, 6.421, 21.079], [-19.239, 4.156, 21.079], [-17.957, 6.421, 21.079], [-21.801, 4.156, 21.079], [-20.52, 6.421, 21.079], [-24.364, 4.156, 21.079], [-23.082, 6.421, 21.079], [-15.395, 4.911, 23.449], [-14.114, 7.176, 23.449], [-17.957, 4.911, 23.449], [-16.676, 7.176, 23.449], [-20.52, 4.911, 23.449], [-19.239, 7.176, 23.449], [-23.082, 4.911, 23.449], [-21.801, 7.176, 23.449], [-12.832, 4.911, 23.449], [-24.364, 7.176, 23.449]]}, "run_times": ["search of a film's placings with PET-MAD (88 atoms): 78 s on 16 vCPUs (Intel Xeon).", "r²SCAN+rVV10 relaxation of a slab, 5 runs (40 to 88 atoms): 55 to 355 s each on 16 vCPUs (AMD EPYC, Intel Xeon).", "r²SCAN+rVV10 levels of a slab (88 atoms): 69 s on 16 vCPUs (Intel Xeon)."]}